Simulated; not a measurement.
{"formula": "AgBS2", "space_group": "R3c", "property": "vacancy", "of": {"defect": "S vacancy", "charge": 0}, "method": {"name": "r²SCAN supercell, relaxed in a fixed cell", "program": "dft", "known_error": "In 25 pure metals the vacancy's energy was 0.3 eV from the measured one on average and up to 1.1 eV off, and five vacancies other than O's in compounds with a gap were 0.2 to 1.1 eV too low; no alloy or metallic compound was checked, and of magnetic compounds only two oxides, whose O vacancies were 0.3 and 0.9 eV too high."}, "notes": ["Only the neutral defect was calculated, though in a crystal with a gap a charged one may cost less.", "An element's sites are numbered in the order in which the structure lists them.", "The remaining notes are on the crystal's structure and ground state.", "r²SCAN puts Cu's and Ag's filled d levels too high, so such a compound's gap is typically 0.6 to 1.1 eV too narrow, and can close."], "caution": "The crystal's structure or ground state is in some doubt; see the notes after the results.", "values": {"formation_energy_with_its_atom_put_in_its_element_eV": null, "element_as": null, "change_of_net_moment_muB": null}, "structure": {"cell": {"a": 15.517, "c": 7.322}, "sites": [["Ag", "18b", 0.0131, 0.4686, 0], ["B", "18b", 0.021, 0.1208, 0.6265], ["S", "18b", 0.0429, 0.2461, 0.6417], ["S", "18b", 0.131, 0.0229, 0.1217]], "relaxed_in": "r²SCAN", "starting_structure": "a guess, made by putting other elements into another crystal's structure, and relaxing or resizing it with learned potentials"}, "ground_state": {"method": "r²SCAN", "program": "dft", "energy_above_hull_meV_per_atom": 0, "magnetic_order": "none"}, "notes_on_the_results": {"notes": ["Its energy isn't settled. Of the 45 atoms over 5.0 Å away, it moves 1 by more than the 0.5 Å that is allowed. The largest such move is Ag's 1.05 Å, so the supercell may be too small for it, or the crystal unstable. In a supercell of 72 atoms that repeats every 10.2 Å, the calculation gave 2.06 eV for the vacancy on S2, against orthorhombic S₈ (space group Fddd). A lone vacancy's energy in this crystal may be very different, so nothing here counts as a value. A learned potential (PET-OMat) gave DFT its first guess.", "The remaining notes are on the crystal's structure and ground state.", "Only estimates put some other structures of this formula higher, so one may still be lower. They rest partly on stored DFT results in the DFT code's r²SCAN+rVV10, shifted by a fit to the scale of the DFT code's r²SCAN, and partly on a structure that a learned potential relaxed, and DFT didn't."]}, "run_times": {"this_property": ["The learned potential PET-OMat, relaxations of a supercell with a vacancy (71 atoms, 2 defect positions): 66 s on 16 vCPUs (Intel Xeon).", "r²SCAN relaxation in a fixed cell, 6 runs (4 k-points): from 28 s (71 atoms, 6 steps) to 42 s (71 atoms, 8 steps) on 16 vCPUs (AMD EPYC), summing to 3.6 min.", "r²SCAN single point, 13 runs (71 atoms): from 12 s (4 k-points) to 37 s (12 k-points) on 16 vCPUs (AMD EPYC), summing to 6.0 min.", "r²SCAN single point, 2 runs (24 atoms): 13 s (12 k-points) and 27 s (36 k-points) on 4 vCPUs (AMD EPYC).", "Together these used 2.9 vCPU-hours.", "Its runs, timed or not, include those on the perfect crystal, but not any shared ones behind its element's energy."]}}